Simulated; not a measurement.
{"series": "H at the O vacancy of amorphous InGaZnO₄ in a stack of amorphous SiO₂ on amorphous InGaZnO₄ (model 2), by its depth at interface 1, amorphous InGaZnO₄ under amorphous SiO₂", "what_changes": "its depth, and with it the local bonds and strain, which differ from site to site", "about": "These values are gathered from the members' own records, and the series may have further members that aren't given here. A pair of members is compared in the methods that have both. The methods disagree on it if two put it in opposite orders, each by more than any stated margin, and it's otherwise too close to tell if one is within that margin. Signs are counted likewise. A percentage is null where the mean size is within the margin. Agreement between methods doesn't show that they're right.", "quantities": [{"quantity": "the binding energy against the free atoms or radicals, in eV, with the Fermi level at mid-gap in amorphous InGaZnO₄", "methods_and_checks": ["Plane-wave PAW DFT, with waves that fade out about a cutoff of 510 eV and end at 561, the one k-point (¼, ¼, ¼) and 0.01 eV of Gaussian smearing. The meta-GGA r²SCAN and the screened hybrid HSE06 each relaxed all the atoms, at a fixed lattice. The learned potential PET-MAD proposed the forms. Each defect is in its lowest held charge, and a group such as OH is whole unless a note says otherwise. A layer's band edges are calculated apart, in the same functional on a k-mesh, and lined up by the potential at its inner atoms. They are the bulk material's, and lack a thin layer's confinement, though a monolayer's are those of the lone sheet. A crystal's have r²SCAN's shift from spin–orbit coupling, which nothing else has, and a glass's lie in the tails of its bands. Against 10 measured activation energies of H₂'s reaction with dangling bonds and of the H's loss, with zero-point terms, HSE06 was 0.35 eV off on average (16% of their size). That missed our marks, but beat predicting no change between like cases. The others' mean misses were: HISS 0.36 eV (17%), r²SCAN 0.39 eV (18%). At the Si and Ge of a channel, its barriers counted from H₂ in the gas were on average 0.33 eV too low (21%), and its energies to free an H atom 0.48 eV too high (18%). Some of the measured barriers count from H₂ dissolved in the oxide, which could move that first error by 0.1 eV (6%) either way. Those are all in Si, SiGe, SiC or SiO₂, and no other material's, passivant's or step's energy was checked. r²SCAN's anharmonic X–H stretches were on average 2.6% from 12 measured ones, some of them on free surfaces. That failed our check, as it did no better between like cases than predicting no change. Against 10 measured levels of dangling bonds at Si and SiC under SiO₂, HSE06 was 0.58 eV off on average (28% of the gap). That failed our check, as it did no better between like cases than predicting no change. On Si its +1/0 levels were on average 0.31 eV too low (28%), and its 0/−1 levels 0.13 eV too high (12%). On SiC those of a C adatom over a second-layer C, which may not be the measured centre, were 2.01 eV too high (62%). Against 46 measured levels of main-group defects in bulk crystals, placed in the middle of such stacks' channels, HSE06 gave a value for 43, and was 0.13 eV off on average (7% of the gap). That missed our marks, but beat predicting no change between like cases. Against 24 measured levels of transition metals placed likewise, HSE06 was 0.18 eV off on average (13% of the gap). That passed our check. Against 9 measured levels in insulators, which are less surely assigned, HSE06 gave a value for 7, and was 0.54 eV off on average (8% of the insulator's calculated gap), mostly too low. That missed our marks, but beat predicting no change between like cases. Against 36 measured valence offsets at insulators, HSE06 was 0.73 eV off on average (36% of their size), mostly too low. That missed our marks, but beat predicting no change between like cases. HSE06's isotropic hyperfine couplings were a median of 22% from 9 measured ones. That missed our marks, but beat predicting no change between like cases. For amorphous SiO₂ on amorphous InGaZnO₄ (model 2), the HSE06 barrier for holes from amorphous InGaZnO₄ into amorphous SiO₂, as a mean over its interfaces, is 0.48 eV (30%) under one laboratory's measurement."], "members": [{"member": "at a depth of 1.2 Å (O76, which was bonded to two Zn and one In)", "note": "At mid-gap HSE06 has the charge +2 when bare, and +3 with the passivant. In HSE06's charge +3 the passivant has left the vacancy's neighbours, and bonds only to O77. The vacancy has itself moved or spread, so that charge's energies and levels include a rearrangement. This site's other passivants may count from the higher form, so their energies needn't compare with these. Bare: In HSE06's charge +2 every held start rebonded, so that the defect left the site at which it was made, or spread into the glass. A level to a charge that stayed includes that rearrangement, which needn't be undone when the carrier returns. Bare: In HSE06 the far atoms' potential fits the model of charge +2 poorly, so its correction is less sure. With the passivant: In HSE06's charge +3 every held start rebonded, so that the defect left the site at which it was made, or spread into the glass. A level to a charge that stayed includes that rearrangement, which needn't be undone when the carrier returns. With the passivant: In HSE06 the far atoms' potential fits the model of charge +3 poorly, so its correction is less sure.", "HSE06": 3.52, "HISS": 3.61, "r²SCAN": 3.23}, {"member": "at a depth of 2.3 Å (O106, which was bonded to one Ga, one In and one Zn)", "note": "At mid-gap HSE06 has the charge +2 when bare, and +3 with the passivant. Bare: In HSE06's charge +2 the atoms that have moved or rebonded reach nearly or right across the cell, so that form may need its own periodic images. In HSE06's charge +3 the passivant has left the vacancy's neighbours, and bonds only to O120. The vacancy has itself moved or spread, so that charge's energies and levels include a rearrangement, which the bare defect's may lack. In HSE06's charge +2 the passivant has left the vacancy's neighbours, and bonds only to O186. The vacancy has itself moved or spread, so that charge's energies and levels include a rearrangement, which the bare defect's may lack. In HSE06's charge +1 the passivant has left the vacancy's neighbours, and bonds only to O186. That charge's energies and levels are those of the open vacancy with the passivant beside it. Bare: In HSE06's charge +2 every held start rebonded, so that the defect left the site at which it was made, or spread into the glass. A level to a charge that stayed includes that rearrangement, which needn't be undone when the carrier returns. Bare: In HSE06 these atoms have left their sites in the clean stack, by up to 3.5 Å: in charge 0, Ga19 and Zn44. The energies and levels of such a charge include that rearrangement. Bare: In charge 0 the atoms ended in different forms in HSE06 and r²SCAN, so part of their difference is one of structure. With the passivant: In r²SCAN charge +3 lies 0.69 eV lower, by its relaxation alone, once the defect has moved to a site nearby, which isn't counted here. With the passivant: In HSE06 these atoms have left their sites in the clean stack, by up to 3.4 Å: in charge +3, O109, O126 and O134; in charge +2, O126. The energies and levels of such a charge include that rearrangement. With the passivant: In charge +2 and +1 the atoms ended in different forms in HSE06 and r²SCAN, so part of their difference is one of structure. With the passivant: In HSE06's charge +3, +2 and +1 the stack has rebonded well beyond the defect, and an atom over 5 Å away has moved by over 1 Å. Its energy and levels include that rearrangement. With the passivant: In HSE06 the far atoms' potential fits the model of charge +3 poorly, so its correction is less sure. With the passivant: Distances from the defect count from the H. In HSE06's charge +2 and +1 the atom that has moved most, O126, is over 5 Å from that, but only about 2 Å from the vacant site.", "HSE06": 3.26, "HISS": 3.39, "r²SCAN": 2.92}, {"member": "at a depth of 3.2 Å (O131, which was bonded to two Ga and one Zn)", "note": "At mid-gap HSE06 has the charge +2 when bare, and +3 with the passivant. In HSE06's charge +3 the passivant has left the vacancy's neighbours, and bonds only to O126. The vacancy has itself moved or spread, so that charge's energies and levels include a rearrangement. In HSE06's charge +2 the passivant has left the vacancy's neighbours, and bonds only to O126. That charge's energies and levels are those of the open vacancy with the passivant beside it. In HSE06's charge +1 the passivated vacancy has moved or spread, by the test that the bare one has. Such a charge's energies and levels include that rearrangement. This site's other passivants may count from the higher form, so their energies needn't compare with these. Bare: In HSE06's charge +2 the form given has rebonded, so that the defect left the site at which it was made, or spread into the glass. A level to a charge that stayed includes that rearrangement, which needn't be undone when the carrier returns. Bare: In charge 0 the atoms ended in different forms in HSE06 and r²SCAN, so part of their difference is one of structure. Bare: In HSE06 the far atoms' potential fits the model of charge +2 poorly, so its correction is less sure. With the passivant: In HSE06 these atoms have left their sites in the clean stack, by up to 2.8 Å: in charge +3, Ga6, O86 and O120; in charge +2, Ga6 and O120; in charge +1, H246, O120 and O126. The energies and levels of such a charge include that rearrangement. With the passivant: In HSE06's charge +3 the stack has rebonded well beyond the defect, and an atom over 5 Å away has moved by over 1 Å. Its energy and levels include that rearrangement. With the passivant: In HSE06 the far atoms' potential fits the model of charge +3 poorly, so its correction is less sure.", "HSE06": 3.73, "HISS": 3.82, "r²SCAN": 3.38}, {"member": "at a depth of 6.6 Å (O110, which was bonded to three Ga and one In)", "note": "At mid-gap HSE06 has the charge +2 when bare, and +3 with the passivant. In HSE06's charge +3 the passivant has left the vacancy's neighbours, and bonds only to O76. The vacancy has itself moved or spread, so that charge's energies and levels include a rearrangement. In HSE06's charge +2 the passivant has left the vacancy's neighbours, and bonds only to O88. That charge's energies and levels are those of the open vacancy with the passivant beside it. In HSE06's charge +1 the passivant has left the vacancy's neighbours, and bonds only to O88. That charge's energies and levels are those of the open vacancy with the passivant beside it. This site's other passivants may count from the higher form, so their energies needn't compare with these. Bare: In HSE06's charge +2 the form given has rebonded, so that the defect left the site at which it was made, or spread into the glass. A level to a charge that stayed includes that rearrangement, which needn't be undone when the carrier returns. Bare: In charge 0 the atoms ended in different forms in HSE06 and r²SCAN, so part of their difference is one of structure. With the passivant: In HSE06's charge +3 the form given has rebonded, so that the defect left the site at which it was made, or spread into the glass. A level to a charge that stayed includes that rearrangement, which needn't be undone when the carrier returns. With the passivant: In HSE06 the far atoms' potential fits the model of charge +3 poorly, so its correction is less sure.", "HSE06": 3.44, "HISS": 3.48, "r²SCAN": 3.19}], "agreement": {"margin": 0.05, "all methods": {"on_each_member's_sign": {"agree": 4, "disagree": 0}, "on_each_pair's_order": {"agree": 5, "disagree": 0, "too_close_to_tell": 1}}, "HISS against HSE06": {"on_each_member's_sign": {"agree": 4, "disagree": 0}, "on_each_pair's_order": {"agree": 6, "disagree": 0}, "mean_difference": 0.0875, "mean_absolute_difference_as_percent_of_the_mean_size": 2.5, "mean_absolute_difference_in_changes_between_members_as_percent_of_their_mean_size": 18.1}, "r²SCAN against HSE06": {"on_each_member's_sign": {"agree": 4, "disagree": 0}, "on_each_pair's_order": {"agree": 5, "disagree": 0, "too_close_to_tell": 1}, "mean_difference": -0.307, "mean_absolute_difference_as_percent_of_the_mean_size": 8.8, "mean_absolute_difference_in_changes_between_members_as_percent_of_their_mean_size": 23.5}}}, {"quantity": "the energy that passivation takes up, in eV, with atoms exchanged with their elements and the Fermi level at mid-gap in amorphous InGaZnO₄", "methods_and_checks": ["Plane-wave PAW DFT, with waves that fade out about a cutoff of 510 eV and end at 561, the one k-point (¼, ¼, ¼) and 0.01 eV of Gaussian smearing. The meta-GGA r²SCAN and the screened hybrid HSE06 each relaxed all the atoms, at a fixed lattice. The learned potential PET-MAD proposed the forms. Each defect is in its lowest held charge, and a group such as OH is whole unless a note says otherwise. A layer's band edges are calculated apart, in the same functional on a k-mesh, and lined up by the potential at its inner atoms. They are the bulk material's, and lack a thin layer's confinement, though a monolayer's are those of the lone sheet. A crystal's have r²SCAN's shift from spin–orbit coupling, which nothing else has, and a glass's lie in the tails of its bands. Against 10 measured activation energies of H₂'s reaction with dangling bonds and of the H's loss, with zero-point terms, HSE06 was 0.35 eV off on average (16% of their size). That missed our marks, but beat predicting no change between like cases. The others' mean misses were: HISS 0.36 eV (17%), r²SCAN 0.39 eV (18%). At the Si and Ge of a channel, its barriers counted from H₂ in the gas were on average 0.33 eV too low (21%), and its energies to free an H atom 0.48 eV too high (18%). Some of the measured barriers count from H₂ dissolved in the oxide, which could move that first error by 0.1 eV (6%) either way. Those are all in Si, SiGe, SiC or SiO₂, and no other material's, passivant's or step's energy was checked. r²SCAN's anharmonic X–H stretches were on average 2.6% from 12 measured ones, some of them on free surfaces. That failed our check, as it did no better between like cases than predicting no change. Against 10 measured levels of dangling bonds at Si and SiC under SiO₂, HSE06 was 0.58 eV off on average (28% of the gap). That failed our check, as it did no better between like cases than predicting no change. On Si its +1/0 levels were on average 0.31 eV too low (28%), and its 0/−1 levels 0.13 eV too high (12%). On SiC those of a C adatom over a second-layer C, which may not be the measured centre, were 2.01 eV too high (62%). Against 46 measured levels of main-group defects in bulk crystals, placed in the middle of such stacks' channels, HSE06 gave a value for 43, and was 0.13 eV off on average (7% of the gap). That missed our marks, but beat predicting no change between like cases. Against 24 measured levels of transition metals placed likewise, HSE06 was 0.18 eV off on average (13% of the gap). That passed our check. Against 9 measured levels in insulators, which are less surely assigned, HSE06 gave a value for 7, and was 0.54 eV off on average (8% of the insulator's calculated gap), mostly too low. That missed our marks, but beat predicting no change between like cases. Against 36 measured valence offsets at insulators, HSE06 was 0.73 eV off on average (36% of their size), mostly too low. That missed our marks, but beat predicting no change between like cases. HSE06's isotropic hyperfine couplings were a median of 22% from 9 measured ones. That missed our marks, but beat predicting no change between like cases. For amorphous SiO₂ on amorphous InGaZnO₄ (model 2), the HSE06 barrier for holes from amorphous InGaZnO₄ into amorphous SiO₂, as a mean over its interfaces, is 0.48 eV (30%) under one laboratory's measurement."], "members": [{"member": "at a depth of 1.2 Å (O76, which was bonded to two Zn and one In)", "note": "At mid-gap HSE06 has the charge +2 when bare, and +3 with the passivant. In HSE06's charge +3 the passivant has left the vacancy's neighbours, and bonds only to O77. The vacancy has itself moved or spread, so that charge's energies and levels include a rearrangement. This site's other passivants may count from the higher form, so their energies needn't compare with these. Bare: In HSE06's charge +2 every held start rebonded, so that the defect left the site at which it was made, or spread into the glass. A level to a charge that stayed includes that rearrangement, which needn't be undone when the carrier returns. Bare: In HSE06 the far atoms' potential fits the model of charge +2 poorly, so its correction is less sure. With the passivant: In HSE06's charge +3 every held start rebonded, so that the defect left the site at which it was made, or spread into the glass. A level to a charge that stayed includes that rearrangement, which needn't be undone when the carrier returns. With the passivant: In HSE06 the far atoms' potential fits the model of charge +3 poorly, so its correction is less sure.", "HSE06": -1.26, "HISS": -1.34, "r²SCAN": -0.89}, {"member": "at a depth of 2.3 Å (O106, which was bonded to one Ga, one In and one Zn)", "note": "At mid-gap HSE06 has the charge +2 when bare, and +3 with the passivant. Bare: In HSE06's charge +2 the atoms that have moved or rebonded reach nearly or right across the cell, so that form may need its own periodic images. In HSE06's charge +3 the passivant has left the vacancy's neighbours, and bonds only to O120. The vacancy has itself moved or spread, so that charge's energies and levels include a rearrangement, which the bare defect's may lack. In HSE06's charge +2 the passivant has left the vacancy's neighbours, and bonds only to O186. The vacancy has itself moved or spread, so that charge's energies and levels include a rearrangement, which the bare defect's may lack. In HSE06's charge +1 the passivant has left the vacancy's neighbours, and bonds only to O186. That charge's energies and levels are those of the open vacancy with the passivant beside it. Bare: In HSE06's charge +2 every held start rebonded, so that the defect left the site at which it was made, or spread into the glass. A level to a charge that stayed includes that rearrangement, which needn't be undone when the carrier returns. Bare: In HSE06 these atoms have left their sites in the clean stack, by up to 3.5 Å: in charge 0, Ga19 and Zn44. The energies and levels of such a charge include that rearrangement. Bare: In charge 0 the atoms ended in different forms in HSE06 and r²SCAN, so part of their difference is one of structure. With the passivant: In r²SCAN charge +3 lies 0.69 eV lower, by its relaxation alone, once the defect has moved to a site nearby, which isn't counted here. With the passivant: In HSE06 these atoms have left their sites in the clean stack, by up to 3.4 Å: in charge +3, O109, O126 and O134; in charge +2, O126. The energies and levels of such a charge include that rearrangement. With the passivant: In charge +2 and +1 the atoms ended in different forms in HSE06 and r²SCAN, so part of their difference is one of structure. With the passivant: In HSE06's charge +3, +2 and +1 the stack has rebonded well beyond the defect, and an atom over 5 Å away has moved by over 1 Å. Its energy and levels include that rearrangement. With the passivant: In HSE06 the far atoms' potential fits the model of charge +3 poorly, so its correction is less sure. With the passivant: Distances from the defect count from the H. In HSE06's charge +2 and +1 the atom that has moved most, O126, is over 5 Å from that, but only about 2 Å from the vacant site.", "HSE06": -1.0, "HISS": -1.13, "r²SCAN": -0.59}, {"member": "at a depth of 3.2 Å (O131, which was bonded to two Ga and one Zn)", "note": "At mid-gap HSE06 has the charge +2 when bare, and +3 with the passivant. In HSE06's charge +3 the passivant has left the vacancy's neighbours, and bonds only to O126. The vacancy has itself moved or spread, so that charge's energies and levels include a rearrangement. In HSE06's charge +2 the passivant has left the vacancy's neighbours, and bonds only to O126. That charge's energies and levels are those of the open vacancy with the passivant beside it. In HSE06's charge +1 the passivated vacancy has moved or spread, by the test that the bare one has. Such a charge's energies and levels include that rearrangement. This site's other passivants may count from the higher form, so their energies needn't compare with these. Bare: In HSE06's charge +2 the form given has rebonded, so that the defect left the site at which it was made, or spread into the glass. A level to a charge that stayed includes that rearrangement, which needn't be undone when the carrier returns. Bare: In charge 0 the atoms ended in different forms in HSE06 and r²SCAN, so part of their difference is one of structure. Bare: In HSE06 the far atoms' potential fits the model of charge +2 poorly, so its correction is less sure. With the passivant: In HSE06 these atoms have left their sites in the clean stack, by up to 2.8 Å: in charge +3, Ga6, O86 and O120; in charge +2, Ga6 and O120; in charge +1, H246, O120 and O126. The energies and levels of such a charge include that rearrangement. With the passivant: In HSE06's charge +3 the stack has rebonded well beyond the defect, and an atom over 5 Å away has moved by over 1 Å. Its energy and levels include that rearrangement. With the passivant: In HSE06 the far atoms' potential fits the model of charge +3 poorly, so its correction is less sure.", "HSE06": -1.47, "HISS": -1.56, "r²SCAN": -1.05}, {"member": "at a depth of 6.6 Å (O110, which was bonded to three Ga and one In)", "note": "At mid-gap HSE06 has the charge +2 when bare, and +3 with the passivant. In HSE06's charge +3 the passivant has left the vacancy's neighbours, and bonds only to O76. The vacancy has itself moved or spread, so that charge's energies and levels include a rearrangement. In HSE06's charge +2 the passivant has left the vacancy's neighbours, and bonds only to O88. That charge's energies and levels are those of the open vacancy with the passivant beside it. In HSE06's charge +1 the passivant has left the vacancy's neighbours, and bonds only to O88. That charge's energies and levels are those of the open vacancy with the passivant beside it. This site's other passivants may count from the higher form, so their energies needn't compare with these. Bare: In HSE06's charge +2 the form given has rebonded, so that the defect left the site at which it was made, or spread into the glass. A level to a charge that stayed includes that rearrangement, which needn't be undone when the carrier returns. Bare: In charge 0 the atoms ended in different forms in HSE06 and r²SCAN, so part of their difference is one of structure. With the passivant: In HSE06's charge +3 the form given has rebonded, so that the defect left the site at which it was made, or spread into the glass. A level to a charge that stayed includes that rearrangement, which needn't be undone when the carrier returns. With the passivant: In HSE06 the far atoms' potential fits the model of charge +3 poorly, so its correction is less sure.", "HSE06": -1.17, "HISS": -1.22, "r²SCAN": -0.85}], "agreement": {"margin": 0.05, "all methods": {"on_each_member's_sign": {"agree": 4, "disagree": 0}, "on_each_pair's_order": {"agree": 5, "disagree": 0, "too_close_to_tell": 1}}, "HISS against HSE06": {"on_each_member's_sign": {"agree": 4, "disagree": 0}, "on_each_pair's_order": {"agree": 6, "disagree": 0}, "mean_difference": -0.0875, "mean_absolute_difference_as_percent_of_the_mean_size": 7.1, "mean_absolute_difference_in_changes_between_members_as_percent_of_their_mean_size": 16.7}, "r²SCAN against HSE06": {"on_each_member's_sign": {"agree": 4, "disagree": 0}, "on_each_pair's_order": {"agree": 5, "disagree": 0, "too_close_to_tell": 1}, "mean_difference": 0.38, "mean_absolute_difference_as_percent_of_the_mean_size": 31.0, "mean_absolute_difference_in_changes_between_members_as_percent_of_their_mean_size": 22.7}}}, {"quantity": "the level +3/+1 with the passivant, in eV over the valence edge of amorphous InGaZnO₄", "methods_and_checks": ["Plane-wave PAW DFT, with waves that fade out about a cutoff of 510 eV and end at 561, the one k-point (¼, ¼, ¼) and 0.01 eV of Gaussian smearing. The meta-GGA r²SCAN and the screened hybrid HSE06 each relaxed all the atoms, at a fixed lattice. The learned potential PET-MAD proposed the forms. Each defect is in its lowest held charge, and a group such as OH is whole unless a note says otherwise. A layer's band edges are calculated apart, in the same functional on a k-mesh, and lined up by the potential at its inner atoms. They are the bulk material's, and lack a thin layer's confinement, though a monolayer's are those of the lone sheet. A crystal's have r²SCAN's shift from spin–orbit coupling, which nothing else has, and a glass's lie in the tails of its bands. Against 10 measured activation energies of H₂'s reaction with dangling bonds and of the H's loss, with zero-point terms, HSE06 was 0.35 eV off on average (16% of their size). That missed our marks, but beat predicting no change between like cases. The others' mean misses were: HISS 0.36 eV (17%), r²SCAN 0.39 eV (18%). At the Si and Ge of a channel, its barriers counted from H₂ in the gas were on average 0.33 eV too low (21%), and its energies to free an H atom 0.48 eV too high (18%). Some of the measured barriers count from H₂ dissolved in the oxide, which could move that first error by 0.1 eV (6%) either way. Those are all in Si, SiGe, SiC or SiO₂, and no other material's, passivant's or step's energy was checked. r²SCAN's anharmonic X–H stretches were on average 2.6% from 12 measured ones, some of them on free surfaces. That failed our check, as it did no better between like cases than predicting no change. Against 10 measured levels of dangling bonds at Si and SiC under SiO₂, HSE06 was 0.58 eV off on average (28% of the gap). That failed our check, as it did no better between like cases than predicting no change. On Si its +1/0 levels were on average 0.31 eV too low (28%), and its 0/−1 levels 0.13 eV too high (12%). On SiC those of a C adatom over a second-layer C, which may not be the measured centre, were 2.01 eV too high (62%). Against 46 measured levels of main-group defects in bulk crystals, placed in the middle of such stacks' channels, HSE06 gave a value for 43, and was 0.13 eV off on average (7% of the gap). That missed our marks, but beat predicting no change between like cases. Against 24 measured levels of transition metals placed likewise, HSE06 was 0.18 eV off on average (13% of the gap). That passed our check. Against 9 measured levels in insulators, which are less surely assigned, HSE06 gave a value for 7, and was 0.54 eV off on average (8% of the insulator's calculated gap), mostly too low. That missed our marks, but beat predicting no change between like cases. Against 36 measured valence offsets at insulators, HSE06 was 0.73 eV off on average (36% of their size), mostly too low. That missed our marks, but beat predicting no change between like cases. HSE06's isotropic hyperfine couplings were a median of 22% from 9 measured ones. That missed our marks, but beat predicting no change between like cases. For amorphous SiO₂ on amorphous InGaZnO₄ (model 2), the HSE06 barrier for holes from amorphous InGaZnO₄ into amorphous SiO₂, as a mean over its interfaces, is 0.48 eV (30%) under one laboratory's measurement."], "members": [{"member": "at a depth of 1.2 Å (O76, which was bonded to two Zn and one In)", "note": "In HSE06's charge +3 the passivant has left the vacancy's neighbours, and bonds only to O77. The vacancy has itself moved or spread, so that charge's energies and levels include a rearrangement. This site's other passivants may count from the higher form, so their energies needn't compare with these. Bare: In HSE06's charge +2 every held start rebonded, so that the defect left the site at which it was made, or spread into the glass. A level to a charge that stayed includes that rearrangement, which needn't be undone when the carrier returns. Bare: In HSE06 the far atoms' potential fits the model of charge +2 poorly, so its correction is less sure. With the passivant: In HSE06's charge +3 every held start rebonded, so that the defect left the site at which it was made, or spread into the glass. A level to a charge that stayed includes that rearrangement, which needn't be undone when the carrier returns. With the passivant: In HSE06 the far atoms' potential fits the model of charge +3 poorly, so its correction is less sure.", "HSE06": 2.83, "HISS": 3.43, "TASK": 1.95, "r²SCAN": 1.81}, {"member": "at a depth of 2.3 Å (O106, which was bonded to one Ga, one In and one Zn)", "note": "In HSE06's charge +3 the passivant has left the vacancy's neighbours, and bonds only to O120. The vacancy has itself moved or spread, so that charge's energies and levels include a rearrangement, which the bare defect's may lack. In HSE06's charge +2 the passivant has left the vacancy's neighbours, and bonds only to O186. The vacancy has itself moved or spread, so that charge's energies and levels include a rearrangement, which the bare defect's may lack. In HSE06's charge +1 the passivant has left the vacancy's neighbours, and bonds only to O186. That charge's energies and levels are those of the open vacancy with the passivant beside it. Bare: In HSE06's charge +2 every held start rebonded, so that the defect left the site at which it was made, or spread into the glass. A level to a charge that stayed includes that rearrangement, which needn't be undone when the carrier returns. Bare: In HSE06 these atoms have left their sites in the clean stack, by up to 3.5 Å: in charge 0, Ga19 and Zn44. The energies and levels of such a charge include that rearrangement. Bare: In charge 0 the atoms ended in different forms in HSE06 and r²SCAN, so part of their difference is one of structure. With the passivant: In r²SCAN charge +3 lies 0.69 eV lower, by its relaxation alone, once the defect has moved to a site nearby, which isn't counted here. With the passivant: In HSE06 these atoms have left their sites in the clean stack, by up to 3.4 Å: in charge +3, O109, O126 and O134; in charge +2, O126. The energies and levels of such a charge include that rearrangement. With the passivant: In charge +2 and +1 the atoms ended in different forms in HSE06 and r²SCAN, so part of their difference is one of structure. With the passivant: In HSE06's charge +3, +2 and +1 the stack has rebonded well beyond the defect, and an atom over 5 Å away has moved by over 1 Å. Its energy and levels include that rearrangement. With the passivant: In HSE06 the far atoms' potential fits the model of charge +3 poorly, so its correction is less sure. With the passivant: Distances from the defect count from the H. In HSE06's charge +2 and +1 the atom that has moved most, O126, is over 5 Å from that, but only about 2 Å from the vacant site.", "HSE06": 2.61, "HISS": 3.26, "TASK": 2.02, "r²SCAN": 1.73}, {"member": "at a depth of 3.2 Å (O131, which was bonded to two Ga and one Zn)", "note": "In HSE06's charge +3 the passivant has left the vacancy's neighbours, and bonds only to O126. The vacancy has itself moved or spread, so that charge's energies and levels include a rearrangement. In HSE06's charge +2 the passivant has left the vacancy's neighbours, and bonds only to O126. That charge's energies and levels are those of the open vacancy with the passivant beside it. In HSE06's charge +1 the passivated vacancy has moved or spread, by the test that the bare one has. Such a charge's energies and levels include that rearrangement. This site's other passivants may count from the higher form, so their energies needn't compare with these. Bare: In HSE06's charge +2 the form given has rebonded, so that the defect left the site at which it was made, or spread into the glass. A level to a charge that stayed includes that rearrangement, which needn't be undone when the carrier returns. Bare: In charge 0 the atoms ended in different forms in HSE06 and r²SCAN, so part of their difference is one of structure. Bare: In HSE06 the far atoms' potential fits the model of charge +2 poorly, so its correction is less sure. With the passivant: In HSE06 these atoms have left their sites in the clean stack, by up to 2.8 Å: in charge +3, Ga6, O86 and O120; in charge +2, Ga6 and O120; in charge +1, H246, O120 and O126. The energies and levels of such a charge include that rearrangement. With the passivant: In HSE06's charge +3 the stack has rebonded well beyond the defect, and an atom over 5 Å away has moved by over 1 Å. Its energy and levels include that rearrangement. With the passivant: In HSE06 the far atoms' potential fits the model of charge +3 poorly, so its correction is less sure.", "HSE06": 2.45, "HISS": 2.93, "TASK": 1.66, "r²SCAN": 1.49}, {"member": "at a depth of 6.6 Å (O110, which was bonded to three Ga and one In)", "note": "In HSE06's charge +3 the passivant has left the vacancy's neighbours, and bonds only to O76. The vacancy has itself moved or spread, so that charge's energies and levels include a rearrangement. In HSE06's charge +2 the passivant has left the vacancy's neighbours, and bonds only to O88. That charge's energies and levels are those of the open vacancy with the passivant beside it. In HSE06's charge +1 the passivant has left the vacancy's neighbours, and bonds only to O88. That charge's energies and levels are those of the open vacancy with the passivant beside it. This site's other passivants may count from the higher form, so their energies needn't compare with these. Bare: In HSE06's charge +2 the form given has rebonded, so that the defect left the site at which it was made, or spread into the glass. A level to a charge that stayed includes that rearrangement, which needn't be undone when the carrier returns. Bare: In charge 0 the atoms ended in different forms in HSE06 and r²SCAN, so part of their difference is one of structure. With the passivant: In HSE06's charge +3 the form given has rebonded, so that the defect left the site at which it was made, or spread into the glass. A level to a charge that stayed includes that rearrangement, which needn't be undone when the carrier returns. With the passivant: In HSE06 the far atoms' potential fits the model of charge +3 poorly, so its correction is less sure.", "HSE06": 3.2, "HISS": 3.87, "TASK": 2.6, "r²SCAN": 2.25}], "agreement": {"margin": 0.05, "HISS against HSE06": {"on_each_member's_sign": {"agree": 4, "disagree": 0}, "on_each_pair's_order": {"agree": 6, "disagree": 0}, "mean_difference": 0.6, "mean_absolute_difference_as_percent_of_the_mean_size": 21.6, "mean_absolute_difference_in_changes_between_members_as_percent_of_their_mean_size": 25.1}, "TASK against HSE06": {"on_each_member's_sign": {"agree": 4, "disagree": 0}, "on_each_pair's_order": {"agree": 5, "disagree": 1}, "mean_difference": -0.715, "mean_absolute_difference_as_percent_of_the_mean_size": 25.8, "mean_absolute_difference_in_changes_between_members_as_percent_of_their_mean_size": 42.9}, "r²SCAN against HSE06": {"on_each_member's_sign": {"agree": 4, "disagree": 0}, "on_each_pair's_order": {"agree": 6, "disagree": 0}, "mean_difference": -0.953, "mean_absolute_difference_as_percent_of_the_mean_size": 34.4, "mean_absolute_difference_in_changes_between_members_as_percent_of_their_mean_size": 17.4}}}, {"quantity": "the level +3/+2 with the passivant, in eV over the valence edge of amorphous InGaZnO₄", "methods_and_checks": ["Plane-wave PAW DFT, with waves that fade out about a cutoff of 510 eV and end at 561, the one k-point (¼, ¼, ¼) and 0.01 eV of Gaussian smearing. The meta-GGA r²SCAN and the screened hybrid HSE06 each relaxed all the atoms, at a fixed lattice. The learned potential PET-MAD proposed the forms. Each defect is in its lowest held charge, and a group such as OH is whole unless a note says otherwise. A layer's band edges are calculated apart, in the same functional on a k-mesh, and lined up by the potential at its inner atoms. They are the bulk material's, and lack a thin layer's confinement, though a monolayer's are those of the lone sheet. A crystal's have r²SCAN's shift from spin–orbit coupling, which nothing else has, and a glass's lie in the tails of its bands. Against 10 measured activation energies of H₂'s reaction with dangling bonds and of the H's loss, with zero-point terms, HSE06 was 0.35 eV off on average (16% of their size). That missed our marks, but beat predicting no change between like cases. The others' mean misses were: HISS 0.36 eV (17%), r²SCAN 0.39 eV (18%). At the Si and Ge of a channel, its barriers counted from H₂ in the gas were on average 0.33 eV too low (21%), and its energies to free an H atom 0.48 eV too high (18%). Some of the measured barriers count from H₂ dissolved in the oxide, which could move that first error by 0.1 eV (6%) either way. Those are all in Si, SiGe, SiC or SiO₂, and no other material's, passivant's or step's energy was checked. r²SCAN's anharmonic X–H stretches were on average 2.6% from 12 measured ones, some of them on free surfaces. That failed our check, as it did no better between like cases than predicting no change. Against 10 measured levels of dangling bonds at Si and SiC under SiO₂, HSE06 was 0.58 eV off on average (28% of the gap). That failed our check, as it did no better between like cases than predicting no change. On Si its +1/0 levels were on average 0.31 eV too low (28%), and its 0/−1 levels 0.13 eV too high (12%). On SiC those of a C adatom over a second-layer C, which may not be the measured centre, were 2.01 eV too high (62%). Against 46 measured levels of main-group defects in bulk crystals, placed in the middle of such stacks' channels, HSE06 gave a value for 43, and was 0.13 eV off on average (7% of the gap). That missed our marks, but beat predicting no change between like cases. Against 24 measured levels of transition metals placed likewise, HSE06 was 0.18 eV off on average (13% of the gap). That passed our check. Against 9 measured levels in insulators, which are less surely assigned, HSE06 gave a value for 7, and was 0.54 eV off on average (8% of the insulator's calculated gap), mostly too low. That missed our marks, but beat predicting no change between like cases. Against 36 measured valence offsets at insulators, HSE06 was 0.73 eV off on average (36% of their size), mostly too low. That missed our marks, but beat predicting no change between like cases. HSE06's isotropic hyperfine couplings were a median of 22% from 9 measured ones. That missed our marks, but beat predicting no change between like cases. For amorphous SiO₂ on amorphous InGaZnO₄ (model 2), the HSE06 barrier for holes from amorphous InGaZnO₄ into amorphous SiO₂, as a mean over its interfaces, is 0.48 eV (30%) under one laboratory's measurement."], "members": [{"member": "at a depth of 2.3 Å (O106, which was bonded to one Ga, one In and one Zn)", "note": "In HSE06 these two charges are never the lowest together. In HSE06's charge +3 the passivant has left the vacancy's neighbours, and bonds only to O120. The vacancy has itself moved or spread, so that charge's energies and levels include a rearrangement, which the bare defect's may lack. In HSE06's charge +2 the passivant has left the vacancy's neighbours, and bonds only to O186. The vacancy has itself moved or spread, so that charge's energies and levels include a rearrangement, which the bare defect's may lack. In HSE06's charge +1 the passivant has left the vacancy's neighbours, and bonds only to O186. That charge's energies and levels are those of the open vacancy with the passivant beside it. Bare: In HSE06's charge +2 every held start rebonded, so that the defect left the site at which it was made, or spread into the glass. A level to a charge that stayed includes that rearrangement, which needn't be undone when the carrier returns. Bare: In HSE06 these atoms have left their sites in the clean stack, by up to 3.5 Å: in charge 0, Ga19 and Zn44. The energies and levels of such a charge include that rearrangement. Bare: In charge 0 the atoms ended in different forms in HSE06 and r²SCAN, so part of their difference is one of structure. With the passivant: In r²SCAN charge +3 lies 0.69 eV lower, by its relaxation alone, once the defect has moved to a site nearby, which isn't counted here. With the passivant: In HSE06 these atoms have left their sites in the clean stack, by up to 3.4 Å: in charge +3, O109, O126 and O134; in charge +2, O126. The energies and levels of such a charge include that rearrangement. With the passivant: In charge +2 and +1 the atoms ended in different forms in HSE06 and r²SCAN, so part of their difference is one of structure. With the passivant: In HSE06's charge +3, +2 and +1 the stack has rebonded well beyond the defect, and an atom over 5 Å away has moved by over 1 Å. Its energy and levels include that rearrangement. With the passivant: In HSE06 the far atoms' potential fits the model of charge +3 poorly, so its correction is less sure. With the passivant: Distances from the defect count from the H. In HSE06's charge +2 and +1 the atom that has moved most, O126, is over 5 Å from that, but only about 2 Å from the vacant site.", "HSE06": 3.87, "HISS": 4.56, "TASK": 3.43, "r²SCAN": 3.17}, {"member": "at a depth of 3.2 Å (O131, which was bonded to two Ga and one Zn)", "note": "In HSE06 these two charges are never the lowest together. In HSE06's charge +3 the passivant has left the vacancy's neighbours, and bonds only to O126. The vacancy has itself moved or spread, so that charge's energies and levels include a rearrangement. In HSE06's charge +2 the passivant has left the vacancy's neighbours, and bonds only to O126. That charge's energies and levels are those of the open vacancy with the passivant beside it. In HSE06's charge +1 the passivated vacancy has moved or spread, by the test that the bare one has. Such a charge's energies and levels include that rearrangement. This site's other passivants may count from the higher form, so their energies needn't compare with these. Bare: In HSE06's charge +2 the form given has rebonded, so that the defect left the site at which it was made, or spread into the glass. A level to a charge that stayed includes that rearrangement, which needn't be undone when the carrier returns. Bare: In charge 0 the atoms ended in different forms in HSE06 and r²SCAN, so part of their difference is one of structure. Bare: In HSE06 the far atoms' potential fits the model of charge +2 poorly, so its correction is less sure. With the passivant: In HSE06 these atoms have left their sites in the clean stack, by up to 2.8 Å: in charge +3, Ga6, O86 and O120; in charge +2, Ga6 and O120; in charge +1, H246, O120 and O126. The energies and levels of such a charge include that rearrangement. With the passivant: In HSE06's charge +3 the stack has rebonded well beyond the defect, and an atom over 5 Å away has moved by over 1 Å. Its energy and levels include that rearrangement. With the passivant: In HSE06 the far atoms' potential fits the model of charge +3 poorly, so its correction is less sure.", "HSE06": 3.64, "HISS": 4.23, "TASK": 2.93, "r²SCAN": 2.55}, {"member": "at a depth of 6.6 Å (O110, which was bonded to three Ga and one In)", "note": "In HSE06 these two charges are never the lowest together. In HSE06's charge +3 the passivant has left the vacancy's neighbours, and bonds only to O76. The vacancy has itself moved or spread, so that charge's energies and levels include a rearrangement. In HSE06's charge +2 the passivant has left the vacancy's neighbours, and bonds only to O88. That charge's energies and levels are those of the open vacancy with the passivant beside it. In HSE06's charge +1 the passivant has left the vacancy's neighbours, and bonds only to O88. That charge's energies and levels are those of the open vacancy with the passivant beside it. This site's other passivants may count from the higher form, so their energies needn't compare with these. Bare: In HSE06's charge +2 the form given has rebonded, so that the defect left the site at which it was made, or spread into the glass. A level to a charge that stayed includes that rearrangement, which needn't be undone when the carrier returns. Bare: In charge 0 the atoms ended in different forms in HSE06 and r²SCAN, so part of their difference is one of structure. With the passivant: In HSE06's charge +3 the form given has rebonded, so that the defect left the site at which it was made, or spread into the glass. A level to a charge that stayed includes that rearrangement, which needn't be undone when the carrier returns. With the passivant: In HSE06 the far atoms' potential fits the model of charge +3 poorly, so its correction is less sure.", "HSE06": 4.63, "HISS": 5.36, "TASK": 4.25, "r²SCAN": 3.63}], "agreement": {"margin": 0.05, "HISS against HSE06": {"on_each_member's_sign": {"agree": 3, "disagree": 0}, "on_each_pair's_order": {"agree": 3, "disagree": 0}, "mean_difference": 0.67, "mean_absolute_difference_as_percent_of_the_mean_size": 16.6, "mean_absolute_difference_in_changes_between_members_as_percent_of_their_mean_size": 14.1}, "TASK against HSE06": {"on_each_member's_sign": {"agree": 3, "disagree": 0}, "on_each_pair's_order": {"agree": 3, "disagree": 0}, "mean_difference": -0.51, "mean_absolute_difference_as_percent_of_the_mean_size": 12.6, "mean_absolute_difference_in_changes_between_members_as_percent_of_their_mean_size": 33.3}, "r²SCAN against HSE06": {"on_each_member's_sign": {"agree": 3, "disagree": 0}, "on_each_pair's_order": {"agree": 3, "disagree": 0}, "mean_difference": -0.93, "mean_absolute_difference_as_percent_of_the_mean_size": 23.0, "mean_absolute_difference_in_changes_between_members_as_percent_of_their_mean_size": 39.4}}}, {"quantity": "the level +2/+1 with the passivant, in eV over the valence edge of amorphous InGaZnO₄", "methods_and_checks": ["Plane-wave PAW DFT, with waves that fade out about a cutoff of 510 eV and end at 561, the one k-point (¼, ¼, ¼) and 0.01 eV of Gaussian smearing. The meta-GGA r²SCAN and the screened hybrid HSE06 each relaxed all the atoms, at a fixed lattice. The learned potential PET-MAD proposed the forms. Each defect is in its lowest held charge, and a group such as OH is whole unless a note says otherwise. A layer's band edges are calculated apart, in the same functional on a k-mesh, and lined up by the potential at its inner atoms. They are the bulk material's, and lack a thin layer's confinement, though a monolayer's are those of the lone sheet. A crystal's have r²SCAN's shift from spin–orbit coupling, which nothing else has, and a glass's lie in the tails of its bands. Against 10 measured activation energies of H₂'s reaction with dangling bonds and of the H's loss, with zero-point terms, HSE06 was 0.35 eV off on average (16% of their size). That missed our marks, but beat predicting no change between like cases. The others' mean misses were: HISS 0.36 eV (17%), r²SCAN 0.39 eV (18%). At the Si and Ge of a channel, its barriers counted from H₂ in the gas were on average 0.33 eV too low (21%), and its energies to free an H atom 0.48 eV too high (18%). Some of the measured barriers count from H₂ dissolved in the oxide, which could move that first error by 0.1 eV (6%) either way. Those are all in Si, SiGe, SiC or SiO₂, and no other material's, passivant's or step's energy was checked. r²SCAN's anharmonic X–H stretches were on average 2.6% from 12 measured ones, some of them on free surfaces. That failed our check, as it did no better between like cases than predicting no change. Against 10 measured levels of dangling bonds at Si and SiC under SiO₂, HSE06 was 0.58 eV off on average (28% of the gap). That failed our check, as it did no better between like cases than predicting no change. On Si its +1/0 levels were on average 0.31 eV too low (28%), and its 0/−1 levels 0.13 eV too high (12%). On SiC those of a C adatom over a second-layer C, which may not be the measured centre, were 2.01 eV too high (62%). Against 46 measured levels of main-group defects in bulk crystals, placed in the middle of such stacks' channels, HSE06 gave a value for 43, and was 0.13 eV off on average (7% of the gap). That missed our marks, but beat predicting no change between like cases. Against 24 measured levels of transition metals placed likewise, HSE06 was 0.18 eV off on average (13% of the gap). That passed our check. Against 9 measured levels in insulators, which are less surely assigned, HSE06 gave a value for 7, and was 0.54 eV off on average (8% of the insulator's calculated gap), mostly too low. That missed our marks, but beat predicting no change between like cases. Against 36 measured valence offsets at insulators, HSE06 was 0.73 eV off on average (36% of their size), mostly too low. That missed our marks, but beat predicting no change between like cases. HSE06's isotropic hyperfine couplings were a median of 22% from 9 measured ones. That missed our marks, but beat predicting no change between like cases. For amorphous SiO₂ on amorphous InGaZnO₄ (model 2), the HSE06 barrier for holes from amorphous InGaZnO₄ into amorphous SiO₂, as a mean over its interfaces, is 0.48 eV (30%) under one laboratory's measurement."], "members": [{"member": "at a depth of 2.3 Å (O106, which was bonded to one Ga, one In and one Zn)", "note": "In HSE06 these two charges are never the lowest together. In HSE06's charge +3 the passivant has left the vacancy's neighbours, and bonds only to O120. The vacancy has itself moved or spread, so that charge's energies and levels include a rearrangement, which the bare defect's may lack. In HSE06's charge +2 the passivant has left the vacancy's neighbours, and bonds only to O186. The vacancy has itself moved or spread, so that charge's energies and levels include a rearrangement, which the bare defect's may lack. In HSE06's charge +1 the passivant has left the vacancy's neighbours, and bonds only to O186. That charge's energies and levels are those of the open vacancy with the passivant beside it. Bare: In HSE06's charge +2 every held start rebonded, so that the defect left the site at which it was made, or spread into the glass. A level to a charge that stayed includes that rearrangement, which needn't be undone when the carrier returns. Bare: In HSE06 these atoms have left their sites in the clean stack, by up to 3.5 Å: in charge 0, Ga19 and Zn44. The energies and levels of such a charge include that rearrangement. Bare: In charge 0 the atoms ended in different forms in HSE06 and r²SCAN, so part of their difference is one of structure. With the passivant: In r²SCAN charge +3 lies 0.69 eV lower, by its relaxation alone, once the defect has moved to a site nearby, which isn't counted here. With the passivant: In HSE06 these atoms have left their sites in the clean stack, by up to 3.4 Å: in charge +3, O109, O126 and O134; in charge +2, O126. The energies and levels of such a charge include that rearrangement. With the passivant: In charge +2 and +1 the atoms ended in different forms in HSE06 and r²SCAN, so part of their difference is one of structure. With the passivant: In HSE06's charge +3, +2 and +1 the stack has rebonded well beyond the defect, and an atom over 5 Å away has moved by over 1 Å. Its energy and levels include that rearrangement. With the passivant: In HSE06 the far atoms' potential fits the model of charge +3 poorly, so its correction is less sure. With the passivant: Distances from the defect count from the H. In HSE06's charge +2 and +1 the atom that has moved most, O126, is over 5 Å from that, but only about 2 Å from the vacant site.", "HSE06": 1.34, "HISS": 1.96, "TASK": 0.61, "r²SCAN": 0.29}, {"member": "at a depth of 3.2 Å (O131, which was bonded to two Ga and one Zn)", "note": "In HSE06 these two charges are never the lowest together. In HSE06's charge +3 the passivant has left the vacancy's neighbours, and bonds only to O126. The vacancy has itself moved or spread, so that charge's energies and levels include a rearrangement. In HSE06's charge +2 the passivant has left the vacancy's neighbours, and bonds only to O126. That charge's energies and levels are those of the open vacancy with the passivant beside it. In HSE06's charge +1 the passivated vacancy has moved or spread, by the test that the bare one has. Such a charge's energies and levels include that rearrangement. This site's other passivants may count from the higher form, so their energies needn't compare with these. Bare: In HSE06's charge +2 the form given has rebonded, so that the defect left the site at which it was made, or spread into the glass. A level to a charge that stayed includes that rearrangement, which needn't be undone when the carrier returns. Bare: In charge 0 the atoms ended in different forms in HSE06 and r²SCAN, so part of their difference is one of structure. Bare: In HSE06 the far atoms' potential fits the model of charge +2 poorly, so its correction is less sure. With the passivant: In HSE06 these atoms have left their sites in the clean stack, by up to 2.8 Å: in charge +3, Ga6, O86 and O120; in charge +2, Ga6 and O120; in charge +1, H246, O120 and O126. The energies and levels of such a charge include that rearrangement. With the passivant: In HSE06's charge +3 the stack has rebonded well beyond the defect, and an atom over 5 Å away has moved by over 1 Å. Its energy and levels include that rearrangement. With the passivant: In HSE06 the far atoms' potential fits the model of charge +3 poorly, so its correction is less sure.", "HSE06": 1.27, "HISS": 1.63, "TASK": 0.4, "r²SCAN": 0.44}, {"member": "at a depth of 6.6 Å (O110, which was bonded to three Ga and one In)", "note": "In HSE06 these two charges are never the lowest together. In HSE06's charge +3 the passivant has left the vacancy's neighbours, and bonds only to O76. The vacancy has itself moved or spread, so that charge's energies and levels include a rearrangement. In HSE06's charge +2 the passivant has left the vacancy's neighbours, and bonds only to O88. That charge's energies and levels are those of the open vacancy with the passivant beside it. In HSE06's charge +1 the passivant has left the vacancy's neighbours, and bonds only to O88. That charge's energies and levels are those of the open vacancy with the passivant beside it. This site's other passivants may count from the higher form, so their energies needn't compare with these. Bare: In HSE06's charge +2 the form given has rebonded, so that the defect left the site at which it was made, or spread into the glass. A level to a charge that stayed includes that rearrangement, which needn't be undone when the carrier returns. Bare: In charge 0 the atoms ended in different forms in HSE06 and r²SCAN, so part of their difference is one of structure. With the passivant: In HSE06's charge +3 the form given has rebonded, so that the defect left the site at which it was made, or spread into the glass. A level to a charge that stayed includes that rearrangement, which needn't be undone when the carrier returns. With the passivant: In HSE06 the far atoms' potential fits the model of charge +3 poorly, so its correction is less sure.", "HSE06": 1.77, "HISS": 2.39, "TASK": 0.96, "r²SCAN": 0.86}], "agreement": {"margin": 0.05, "HISS against HSE06": {"on_each_member's_sign": {"agree": 3, "disagree": 0}, "on_each_pair's_order": {"agree": 3, "disagree": 0}, "mean_difference": 0.533, "mean_absolute_difference_as_percent_of_the_mean_size": 36.5, "mean_absolute_difference_in_changes_between_members_as_percent_of_their_mean_size": 52.0}, "TASK against HSE06": {"on_each_member's_sign": {"agree": 3, "disagree": 0}, "on_each_pair's_order": {"agree": 3, "disagree": 0}, "mean_difference": -0.803, "mean_absolute_difference_as_percent_of_the_mean_size": 55.0, "mean_absolute_difference_in_changes_between_members_as_percent_of_their_mean_size": 28.0}, "r²SCAN against HSE06": {"on_each_member's_sign": {"agree": 3, "disagree": 0}, "on_each_pair's_order": {"agree": 2, "disagree": 1}, "mean_difference": -0.93, "mean_absolute_difference_as_percent_of_the_mean_size": 63.7, "mean_absolute_difference_in_changes_between_members_as_percent_of_their_mean_size": 44.0}}}]}